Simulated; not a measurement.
{"formula": "Ca2ScRhO6", "space_group": "P2_1/c", "property": "magnetic moments under pressure", "method": {"name": "r²SCAN, from cells of slightly less and more volume with the shape and atoms relaxed, at 0 K", "program": "dft", "known_error": "In our tests of r²SCAN on three strongly magnetic metals, the net moment's fall with pressure was within 12% of the measured one in two of them, but three times too small in YFe₂, and in 29 crystals whose d ln m/d ln V was 1 or more, another meta-GGA found no magnetic order in half, and typically differed by a factor of two in the rest."}, "notes": ["The remaining notes are on the crystal's structure and ground state.", "Without a U, r²SCAN can turn an insulating oxide or halide with moments into a metal.", "r²SCAN can give a metal moments that are too large, or that the real one lacks, and can choose the wrong order."], "caution": "The crystal's structure or ground state is in some doubt; see the notes after the results.", "values": {"log_moment_slope_with_log_volume": 0.08, "hydrostatic_bulk_modulus_GPa": 167}, "structure": {"cell": {"a": 5.427, "b": 5.593, "c": 9.44, "beta": 124.74}, "sites": [["Ca", "4e", 0.2632, 0.0546, 0.7498], ["Sc", "2a", 0, 0, 0], ["Rh", "2d", 0.5, 0, 0.5], ["O", "4e", 0.1657, 0.0282, 0.2581], ["O", "4e", 0.2572, 0.6966, 0.0472], ["O", "4e", 0.3572, 0.2118, 0.0498]], "relaxed_in": "r²SCAN", "starting_structure": "a calculated one from the Alexandria database"}, "ground_state": {"method": "r²SCAN", "program": "dft", "energy_above_hull_meV_per_atom": 9, "magnetic_order": "ferromagnetic"}, "notes_on_the_results": {"notes": ["With 2% less and more volume (steps of 0.02 in ln V), and the shape and atoms relaxed, in the same magnetic order, the pressure changes by +3.49 and −3.20 GPa, which is a bulk modulus of 167 GPa. Each 1% of volume changes a by 0.36%, b by 0.31% and c by 0.34%, and the angles too.", "The integral of the spin density's size, which is 0.21 μB per atom, changes by −0.15% when squeezed and by +0.16% when stretched, so d ln m/d ln V is 0.08. The net moment doesn't change.", "The remaining notes are on the crystal's structure and ground state.", "The ground state leaves out spin–orbit coupling, which is strong on Rh, and can change or remove the moments, and with them the order and any gap."]}, "run_times": {"this_property": ["r²SCAN relaxation in a fixed cell, 7 runs (20 atoms, 378 k-points, spin-polarised): from 39 s (3 steps) to 3.0 min (4 steps) on 16 vCPUs, summing to 11 min."]}}